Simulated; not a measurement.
{"formula": "Hf3BSe3", "space_group": "P2_1/m", "property": "orbital make-up of the electronic states", "method": {"name": "r²SCAN, with Löwdin's projections of the states", "program": "our DFT code", "known_error": "In our tests on 61 crystals, our DFT code and VASP agreed within 0.05 eV on a centre and 1 point on a share nine times in ten, but another choice of orbitals often changes a share by 10 to 60% of itself, and typically moves a centre by 0.1 eV, or by 0.3 for an early metal's d and 0.7 for a metal's p."}, "notes": ["Our DFT code projects the states on free atoms' orbitals, made orthogonal by Löwdin's method, and our own script averages over energy, so counts and shares are approximate.", "A shell's centre is the mean energy of the middle 80% of its filled states, over all its element's atoms, and its marks are the means around their 10% and 90% points. Its count includes its share of the bonds, so a formally empty shell has one too.", "Energies are from the Fermi level, and states are counted down to −17 eV. A shell may have gaps between its marks, so its centre is a mean and needn't be a level. Weight in a distant band can pull a mark far out, and the centre too.", "Densities of states are of both spins, and are converged to about 5%, except beside narrow peaks and in dips. Those at the Fermi level are averaged over about 0.1 eV, so beside a steep edge they take in its tail.", "The rest of the states lies in shells that aren't named, such as most elements' outer s, or in no orbital, as between the atoms. Most metals' empty p shells aren't projected on, so their neighbours' counts and shares take in part of that weight.", "These states are calculated without spin–orbit coupling, which would split Hf 5d and Se 4p."], "values": {"filled_shells": {"Hf 5d": {"electrons_per_atom": 2.8, "centre_eV": null, "lower_mark_eV": null, "upper_mark_eV": -0.9}, "B 2p": {"electrons_per_atom": 2.7, "centre_eV": -2.19, "lower_mark_eV": -4.5, "upper_mark_eV": -1.3}, "Se 4p": {"electrons_per_atom": 4.5, "centre_eV": -3.35, "lower_mark_eV": -5.3, "upper_mark_eV": -1.5}}, "states_at_the_fermi_level_per_eV_per_atom": 0.21, "mean_states_per_eV_per_atom_in_ranges_from_the_fermi_level": {"−1.5 to 0 eV": 0.34, "−0.3 to 0 eV": 0.25, "0 to 0.3 eV": 0.21, "0 to 1.5 eV": 0.25}, "shares_at_the_fermi_level_percent": {"Hf 5d": 76, "Se 4p": 17, "B 2p": 4, "the rest": 3}, "states_at_the_fermi_level_per_eV_per_atom_of_its_element": {"Hf 5d": 0.38, "B 2p": 0.064, "Se 4p": 0.084}}, "structure": {"cell": {"a": 7.498, "b": 3.61, "c": 10.407, "beta": 90.61}, "sites": [["Hf", "2e", 0.1007, 0.25, 0.389], ["Hf", "2e", 0.121, 0.25, 0.849], ["Hf", "2e", 0.6707, 0.25, 0.3775], ["B", "2e", 0.1196, 0.25, 0.6223], ["Se", "2e", 0.1369, 0.25, 0.1255], ["Se", "2e", 0.6195, 0.25, 0.6315], ["Se", "2e", 0.6257, 0.25, 0.1259]], "relaxed_in": "r²SCAN", "starting_structure": "a calculated one from the Alexandria database"}, "ground_state": {"method": "r²SCAN", "program": "our DFT code", "energy_above_hull_meV_per_atom": 3, "magnetic_order": "none"}, "notes_on_the_results": {"notes": ["Part of Hf 5d lies far down, among the s bands, which pull its lower mark down to −8.6 eV, and can pull its centre too, which comes out at −3.16 eV, so neither is given as a value.", "Within 1.5 eV of the Fermi level the density of states, per eV and atom and averaged over about 0.1 eV, is highest (1.07) at the lower end of that range. Within 1.5 eV of the Fermi level it is lowest (0.16) at +0.45 eV."]}, "run_times": {"this_property": ["Our DFT code, r²SCAN single point with density of states (14 atoms, 200 k-points, 1,134-point k-mesh for the density of states): 69 s on 16 vCPUs (AMD EPYC)."]}}